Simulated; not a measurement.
{"formula": "TeS2", "space_group": "C2", "property": "Seebeck coefficient against doping and temperature", "of": {"carriers": "electrons"}, "method": {"name": "Boltzmann equation at a constant relaxation time, on HSE06's bands with spin–orbit coupling, as our own script fitted them to its levels and r²SCAN's", "program": "The DFT code and BoltzTraP2 26.3.1", "known_error": "In our only tests with gaps over 1 eV in r²SCAN, on three oxides and TiCoSb, whose gaps reach 2.2 eV, it fell short of all 14 measured coefficients, typically by a third."}, "notes": ["BoltzTraP2 interpolated the bands from 668 k-points that symmetry leaves distinct, and misses further points near the edges by about 2 meV.", "Each mass is that of one parabolic band with as many electrons and the same conductivity or Seebeck coefficient.", "The values without an axis are for grains of all orientations side by side. In so low a symmetry the axes are the conductivity's principal ones, which are found anew at each doping and temperature.", "While one sign of carrier conducts, the coefficient depends on how the relaxation time changes with energy, and not on its length. The second set of values has scattering in proportion to the density of states, which in doped crystals missed measurements by more, nearly always falling short, and sometimes had the wrong sign.", "Doping only moves the Fermi level in the static crystal's bands, which is crude at 10²¹ per cm³. Phonon drag and polarons are left out, and whether the crystal can be so doped or so heated isn't calculated.", "The remaining notes are on the crystal's structure and ground state.", "The gap in r²SCAN+rVV10 is typically 20 to 30% too narrow, by our tests."], "caution": "Some of these results are doubtful; see the notes after them.", "values": {"net_doping_per_cm3": [1e+18, 1e+19, 1e+20, 1e+21], "seebeck_coefficient_microvolt_per_K": {"300 K": [-511, -317, -147, -55], "600 K": [-628, -430, -244, -103], "900 K": [-698, -500, -308, -144]}, "seebeck_coefficient_with_scattering_by_density_of_states_microvolt_per_K": {"300 K": [-435, -244, -95, -24], "600 K": [-547, -350, -169, -44], "900 K": [-610, -413, -222, -68]}, "seebeck_coefficient_by_axis_microvolt_per_K": {"best conducting": {"300 K": [-516, -321, -146, -43], "600 K": [-617, -420, -230, -82], "900 K": [-676, -478, -284, -116]}, "second": {"300 K": [-507, -314, -155, -72], "600 K": [-661, -465, -282, -133], "900 K": [-745, -547, -354, -178]}, "third": {"300 K": [-495, -302, -141, -56], "600 K": [-613, -416, -231, -105], "900 K": [-690, -492, -301, -146]}}, "conductivity_over_relaxation_time_1e18_per_ohm_m_s": {"300 K": [0.031, 0.3, 3.0, 30], "600 K": [0.03, 0.3, 2.9, 29], "900 K": [0.029, 0.29, 2.9, 27]}, "conductivity_over_relaxation_time_by_axis_1e18_per_ohm_m_s": {"best conducting": {"300 K": [0.057, 0.57, 5.7, 48], "600 K": [0.054, 0.54, 5.4, 44], "900 K": [0.049, 0.49, 4.8, 39]}, "second": {"300 K": [0.02, 0.2, 1.9, 31], "600 K": [0.022, 0.22, 2.3, 32], "900 K": [0.026, 0.26, 2.7, 32]}, "third": {"300 K": [0.014, 0.14, 1.2, 11], "600 K": [0.012, 0.12, 1.2, 11], "900 K": [0.011, 0.11, 1.1, 10]}}, "undoped_seebeck_coefficient_microvolt_per_K": {"900 K": 315}, "undoped_seebeck_coefficient_with_scattering_by_density_of_states_microvolt_per_K": {"900 K": 269}, "undoped_seebeck_coefficient_by_axis_microvolt_per_K": {"best conducting": {"900 K": 610}, "second": {"900 K": -30}, "third": {"900 K": 374}}, "undoped_conductivity_over_relaxation_time_1e18_per_ohm_m_s": {"900 K": 0.00018}, "undoped_conductivity_over_relaxation_time_by_axis_1e18_per_ohm_m_s": {"best conducting": {"900 K": 0.00024}, "second": {"900 K": 0.00022}, "third": {"900 K": 7.5e-05}}, "undoped_carriers_of_each_sign_per_cm3": {"900 K": 2300000000000000.0}, "fermi_level_above_the_conduction_band_bottom_eV": {"300 K": [-0.08, -0.02, 0.06, 0.26], "600 K": [-0.23, -0.11, 0.02, 0.24], "900 K": [-0.41, -0.23, -0.04, 0.21]}, "conductivity_mass_in_electron_masses": {"300 K": [0.92, 0.93, 0.95, 0.94], "600 K": [0.95, 0.95, 0.96, 0.97], "900 K": [0.98, 0.98, 0.99, 1.0]}, "seebeck_mass_in_electron_masses": {"300 K": [1.1, 1.2, 1.3, 1.9], "600 K": [1.4, 1.4, 1.5, 1.9], "900 K": [1.6, 1.6, 1.7, 1.9]}, "highest_power_factor_over_relaxation_time_1e10_W_per_m_K2_s": {"300 K": 9.1, "600 K": 31, "900 K": 56}, "doping_at_that_power_factor_per_cm3": {"300 K": 9e+20, "600 K": 1e+21, "900 K": 1e+21}, "seebeck_coefficient_at_that_power_factor_microvolt_per_K": {"300 K": -60, "600 K": -103, "900 K": -144}, "with_a_coefficient_of_at_least_100_microvolt_per_K": {"highest_power_factor_over_relaxation_time_1e10_W_per_m_K2_s": {"300 K": 7.2}, "doping_at_that_power_factor_per_cm3": {"300 K": 2e+20}, "seebeck_coefficient_at_that_power_factor_microvolt_per_K": {"300 K": -101}}, "gap_of_these_bands_eV": 1.77}, "structure": {"cell": {"a": 7.885, "b": 4.171, "c": 4.919, "beta": 89.94}, "sites": [["Te", "2a", 0, 0, 0], ["S", "4c", 0.097, 0.6262, 0.6438]], "relaxed_in": "r²SCAN+rVV10", "starting_structure": "a guess, made by putting other elements into another crystal's structure, and relaxing or resizing it with learned potentials"}, "ground_state": {"method": "r²SCAN+rVV10", "program": "dft", "energy_above_hull_meV_per_atom": 52, "magnetic_order": "none"}, "notes_on_the_results": {"notes": ["The bands are r²SCAN's, corrected by a fit to HSE06's own levels at 78 k-points. Near the edges the fit misses a point that is left out of it by about 5 meV, on average.", "The bands have a gap of 1.77 eV, against a gap of 1.26 eV in r²SCAN with spin–orbit coupling.", "Within 0.3 eV of their bottom, the conduction bands have minima at a point near k = (0.1, 0, 0.43) (2 valleys, in one spin–orbit branch) and at a point near k = (1, 0.35, 0.5) (2 valleys, 0.18 eV higher). Here k is in the reciprocal axes of the conventional cell. Valleys with a barrier of under 15 meV between them count as one. Where the coupling parts the spins, a valley that is named for a point may lie beside it.", "The undoped values hang on the gap, and the coefficient above all on the assumption that electrons and holes have the same relaxation time. At 900 K they hold only for a perfect crystal, since a real one's defects can outnumber so few carriers. At 900 K the coefficient can be tens of μV/K off, since the sums count no state over 18 kT from the Fermi level. At 300 and 600 K the gap is too wide for the sums to give them.", "The highest power factor is sought among the dopings of 10¹⁷ to 10²¹ per cm³ that give the coefficient the carriers' own sign, and leave the Fermi level within 0.5 eV of the gap. At 600 and 900 K it is still rising at one of those limits. At 300 K its coefficient is under 100 μV/K in size, so the carriers' own conduction of heat would leave a poor thermoelectric."]}, "run_times": {"this_property": ["r²SCAN single point, 2 runs (3 atoms): 6 s (120 k-points) and 9 s (486 k-points) on 4 vCPUs (AMD EPYC).", "r²SCAN single point with band energies, 3 runs (3 atoms, 120 k-points): from 5 s (bands at 35 k-points) to 10 s (bands at 207 k-points) on 4 vCPUs (AMD EPYC), summing to 21 s.", "r²SCAN+SOC single point with band energies, 3 runs (3 atoms, 120 k-points): from 9 s (bands at 140 k-points) to 16 s (bands at 301 k-points) on 16 vCPUs (AMD EPYC), summing to 36 s.", "r²SCAN+SOC single point with band energies, 3 runs (3 atoms, 120 k-points): from 11 s (bands at 7 k-points) to 12 s (bands at 30 k-points) on 4 vCPUs (AMD EPYC), summing to 34 s.", "Gaussian-process model of a hybrid's correction to the bands, 3 runs: 2 s each on 4 vCPUs (AMD EPYC), summing to 6 s.", "HSE06+SOC single point with band energies, 2 runs (3 atoms, 90 k-points, light settings): 26 s (bands at 20 k-points) and 28 s (bands at 28 k-points) on 16 vCPUs (AMD EPYC).", "BoltzTraP2, band interpolation and Boltzmann transport (3 atoms, 10 bands, 668 irreducible k-points): 19 s on 4 vCPUs (AMD EPYC).", "BoltzTraP2, band interpolation and search for valleys (3 atoms, 10 bands, 668 irreducible k-points): 11 s on 4 vCPUs (AMD EPYC).", "Together these used 31 vCPU-minutes."]}}